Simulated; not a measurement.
{"formula": "SrCaCuSi3", "space_group": "Fmmm", "property": "plasma frequency and Fermi velocity", "method": {"name": "r²SCAN", "program": "The DFT code and BoltzTraP2 26.3.1", "known_error": "In our tests on 28 metals, its plasma frequencies missed the measured ones by 13% in the median and were mostly too high, most of all in the magnets Fe and FeSn, at 1.7 and 2.6 times the measured."}, "notes": ["BoltzTraP2 interpolated the bands from 381 irreducible k-points. The sums over the Fermi surface are at 300 K, without spin–orbit coupling. The plasma frequency is Drude's, unscreened. All electrons are taken to have one mean free path λ, which isn't calculated. Correlations that make electrons heavier are left out."], "values": {"plasma_frequency_eV": 1.82, "rms_fermi_velocity_1e5_m_per_s": 4.63, "resistivity_times_mean_free_path_1e-16_ohm_m2": 70.0, "lowest_plasma_frequency_eV": 1.41, "highest_plasma_frequency_eV": 2.27, "resistivity_times_mean_free_path_along_best_axis_1e-16_ohm_m2": 46.4, "resistivity_times_mean_free_path_along_worst_axis_1e-16_ohm_m2": 117}, "structure": {"cell": {"a": 8.102, "b": 9.012, "c": 14.104}, "sites": [["Sr", "8f", 0.25, 0.25, 0.25], ["Ca", "8h", 0, 0.2442, 0], ["Cu", "8i", 0, 0, 0.3339], ["Si", "8i", 0, 0, 0.1657], ["Si", "16n", 0.245, 0, 0.4174]], "relaxed_in": "r²SCAN", "starting_structure": "a calculated one from the Open Quantum Materials Database"}, "ground_state": {"method": "r²SCAN", "program": "dft", "energy_above_hull_meV_per_atom": 14, "magnetic_order": "none"}, "notes_on_the_results": {"notes": ["The plasma frequency is 2.27 eV along a, 1.68 along c and 1.41 along b, with a root mean square of 1.82. On their own k-mesh, these sums have 0.13 states per eV and atom at the Fermi level.", "The resistivity times λ is 46.4 × 10⁻¹⁶ Ω m² along a, 78.1 along c and 117 along b, with a harmonic mean of 70.0.", "The remaining notes are on the crystal's structure and ground state.", "Another structure of this formula, one from OQMD in space group Fmmm too but with its atoms arranged differently, lies 10 meV per atom below the crystal."]}, "run_times": {"this_property": ["r²SCAN single point with band energies, 5 runs (12 atoms, 192 k-points): from 9 s (bands at 62 k-points) to 26 s (bands at 320 k-points) on 16 vCPUs (AMD EPYC), summing to 95 s.", "BoltzTraP2, band interpolation and Boltzmann transport, 3 runs (12 atoms, 5 bands): from 2 s (62 irreducible k-points) to 3 s (381 irreducible k-points) on 4 vCPUs (AMD EPYC), summing to 7 s.", "Together these used 26 vCPU-minutes."]}}